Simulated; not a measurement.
{"formula": "Sr2MgHfS5", "space_group": "Cmc2_1", "property": "electric field gradients and quadrupole couplings", "method": {"name": "r²SCAN", "program": "dft", "known_error": "In our tests on 74 crystals, 83 quadrupole couplings of various elements lay typically 10% from the measured ones, and within 25% four times in five, though small ones can be far off."}, "notes": ["The gradients are for atoms at rest. Vzz is the tensor's principal value of largest size. A coupling is the size of eQVzz/h, for the isotope's tabulated quadrupole moment Q (Stone, IAEA, INDC(NDS)-0833, 2021). A site's number counts its element's sites in the structure's order.", "Spin–orbit coupling is left out, which can move the gradients at and beside Hf. In our tests it moved some heavy elements' by next to nothing, and Bi's in Bi₂Se₃ by over half.", "The remaining notes are on the crystal's structure and ground state.", "The gap in r²SCAN is typically 20 to 30% too narrow, by our tests."], "caution": "Some of these results are doubtful; see the notes after them.", "structure": {"cell": {"a": 3.923, "b": 16.845, "c": 12.875}, "sites": [["Sr", "4a", 0, 0.0937, 0], ["Sr", "4a", 0, 0.1306, 0.361], ["Mg", "4a", 0, 0.4461, 0.2183], ["Hf", "4a", 0, 0.2198, 0.6417], ["S", "4a", 0, 0.0684, 0.6105], ["S", "4a", 0, 0.2722, 0.0058], ["S", "4a", 0, 0.2992, 0.271], ["S", "4a", 0, 0.3656, 0.6694], ["S", "4a", 0, 0.4988, 0.8873]], "relaxed_in": "r²SCAN", "starting_structure": "a calculated one from the Alexandria database"}, "values": {"sites": {"Sr1": {"Vzz_1e21_V_per_m2": -6.34, "asymmetry": 0.78, "isotope": "87Sr", "quadrupole_coupling_size_MHz": 46.8, "highest_NQR_line_MHz": 7.4}, "Sr2": {"Vzz_1e21_V_per_m2": -3.18, "asymmetry": 0.99, "isotope": "87Sr", "quadrupole_coupling_size_MHz": 23.4, "highest_NQR_line_MHz": 3.57}, "Mg": {"Vzz_1e21_V_per_m2": 2.27, "asymmetry": 0.72, "Vzz_axis": "towards a neighbouring S", "isotope": "25Mg", "quadrupole_coupling_size_MHz": 10.9, "highest_NQR_line_MHz": 3.02}, "Hf": {"Vzz_1e21_V_per_m2": -15.2, "asymmetry": 0.64, "isotope": "177Hf", "quadrupole_coupling_size_MHz": 1240, "highest_NQR_line_MHz": 254}, "S1": {"Vzz_1e21_V_per_m2": 1.58, "asymmetry": 0.28, "isotope": "33S", "quadrupole_coupling_size_MHz": 2.65, "highest_NQR_line_MHz": 1.34}, "S2": {"Vzz_1e21_V_per_m2": 4.33, "asymmetry": 0.86, "isotope": "33S", "quadrupole_coupling_size_MHz": 7.27, "highest_NQR_line_MHz": 4.05}, "S3": {"Vzz_1e21_V_per_m2": 2.84, "asymmetry": 0.51, "isotope": "33S", "quadrupole_coupling_size_MHz": 4.77, "highest_NQR_line_MHz": 2.49}, "S4": {"Vzz_1e21_V_per_m2": -1.71, "asymmetry": 0.84, "isotope": "33S", "quadrupole_coupling_size_MHz": 2.86, "highest_NQR_line_MHz": 1.59}, "S5": {"Vzz_1e21_V_per_m2": 1.34, "asymmetry": 0.89, "isotope": "33S", "quadrupole_coupling_size_MHz": 2.25, "highest_NQR_line_MHz": 1.26}}}, "ground_state": {"method": "r²SCAN", "program": "dft", "energy_above_hull_meV_per_atom": 41, "magnetic_order": "none"}, "notes_on_the_results": {"notes": ["Where the asymmetry is near 1, Vzz's sign and axis say little."]}, "run_times": {"this_property": ["r²SCAN single point with electric field gradients (18 atoms, 120 k-points): 32 s on 4 vCPUs (AMD EPYC)."]}}